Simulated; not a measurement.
{"formula": "BaMnSnS4", "space_group": "Fdd2", "property": "effective masses", "method": {"name": "r²SCAN+rVV10 without spin–orbit coupling or phonons, as the bare bands' conductivity masses, averaged over each edge's carriers at 300 K", "program": "The DFT code and BoltzTraP2 26.3.1"}, "notes": ["A carrier's mass is the harmonic mean over directions.", "The distance to the next band is the least at one k-point, among the states within 0.1 eV of the edge.", "The moments are held in their order, which a real crystal may have lost at 300 K. Another order, even of nearly the same energy, can halve or double a heavy mass.", "Values are capped at 50 mₑ. A heavier mass is only rough, and the interpolation's noise can make it far too light.", "Coordinates of k are in the reciprocal axes of the conventional cell.", "The remaining notes are on the crystal's structure and ground state.", "Without a U, the gap in r²SCAN+rVV10 of a compound with moments on an open d shell can be several times too narrow.", "r²SCAN+rVV10 can choose the wrong magnetic order, or give one to a crystal that really has none."], "caution": "Some of these results are doubtful; see the notes after them.", "structure": {"cell": {"a": 21.501, "b": 21.819, "c": 12.91}, "sites": [["Ba", "8a", 0, 0, 0], ["Ba", "8a", 0, 0, 0.4995], ["Ba", "16b", 0.0005, 0.2479, 0.9996], ["Mn", "16b", 0.0735, 0.3745, 0.2865], ["Mn", "16b", 0.1118, 0.376, 0.7525], ["Sn", "16b", 0.0696, 0.1251, 0.2103], ["Sn", "16b", 0.1132, 0.1245, 0.7498], ["S", "16b", 0.0286, 0.1238, 0.8687], ["S", "16b", 0.0312, 0.3757, 0.6272], ["S", "16b", 0.0452, 0.3743, 0.1086], ["S", "16b", 0.0466, 0.1262, 0.3905], ["S", "16b", 0.1237, 0.041, 0.1298], ["S", "16b", 0.1239, 0.042, 0.6268], ["S", "16b", 0.1229, 0.2086, 0.6296], ["S", "16b", 0.1241, 0.2085, 0.1277]], "relaxed_in": "r²SCAN+rVV10", "starting_structure": "a measured one from the Crystallography Open Database"}, "values": {"electron_mass_mₑ": 4.6, "electron_masses_by_direction_mₑ": {"along c": 2.8, "along b": 6.2, "along a": 7.4}, "electron_density_of_states_mass_mₑ": 3.4, "effective_density_of_conduction_states_at_300_K_per_cm3": 1.6e+20, "conduction_bottom_at": "Γ", "distance_to_the_next_conduction_band_of_its_spin_eV": 0.0, "hole_mass_mₑ": 11, "hole_masses_by_direction_mₑ": {"along b": 6.9, "along c": 8.1, "along a": "over 50"}, "hole_density_of_states_mass_mₑ": 7.7, "effective_density_of_valence_states_at_300_K_per_cm3": 5.3e+20, "valence_top_at": "zone-boundary point k = (0.5, 0.5, 0.5)", "distance_to_the_next_valence_band_of_its_spin_eV": 0.0}, "ground_state": {"method": "r²SCAN+rVV10", "program": "dft", "energy_above_hull_meV_per_atom": 7, "magnetic_order": "antiferromagnetic"}, "notes_on_the_results": {"notes": ["Holes, whose edge lies at the zone-boundary point k = (0.5, 0.5, 0.5): 6.93 mₑ along b, 8.07 along c and 75 along a, with a harmonic mean of 10.7. Their density-of-states mass, with all bands and valleys, is 7.69 mₑ. At the edge's own wavevector, the next band of its spin lies 0.08 eV lower. Among the states within 0.1 eV of the edge, that vertical distance falls to zero.", "HSE06 puts the valence top at Γ, so the holes' masses may differ from these."], "on_the_method": {"known_error": "We have no test on magnets or on bands as narrow as its electrons' and holes', whose masses depend strongly on the functional, and whose real carriers often hop as small polarons."}}, "run_times": {"this_property": ["r²SCAN+rVV10 single point with band energies, 9 runs (56 atoms, 3×3×3 k-mesh, spin-polarised): from 88 s (bands at 15 k-points) to 13 min (bands at 160 k-points) on 16 vCPUs, summing to 68 min.", "BoltzTraP2, band interpolation and Boltzmann transport (56 atoms, 32 bands, 237 irreducible k-points): 9 s on 4 vCPUs (Intel Xeon).", "Together these used 18 vCPU-hours."]}}